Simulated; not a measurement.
{"formula": "CaPdGa2Si", "space_group": "Cmcm", "property": "Bader charges", "method": {"name": "r²SCAN, with Bader's analysis of the density", "program": "our DFT code", "known_error": "In our tests on over 100 crystals, our DFT code's and VASP's mean charges of an element differed by 0.01 e in the median, and by about 0.3 e at most, in perchlorates, where our DFT code's match a calculation with all the electrons."}, "notes": ["A Bader charge is not an oxidation state: in a salt it's usually smaller, and in an alloy it also counts how the atoms share the space.", "Our own script averages the atoms' charges, and gives any maximum of the density on a bond between two like atoms of a non-metal or metalloid to those atoms.", "Electrons between the atoms, as in an electride, count as an atom's unless the density has a maximum there."], "structure": {"cell": {"a": 6.37, "b": 10.147, "c": 5.713}, "sites": [["Ca", "4c", 0, 0.2336, 0.25], ["Pd", "4c", 0, 0.8909, 0.25], ["Ga", "8e", 0.2799, 0, 0], ["Si", "4c", 0, 0.6568, 0.25]], "relaxed_in": "r²SCAN", "starting_structure": "a calculated one, made by putting other elements into a structure from the Materials Project or the Crystallography Open Database and relaxing it with the learned potential PET-OMat"}, "values": {"mean_charges_e": {"Ca": 1.41, "Pd": -1.02, "Ga": 0.08, "Si": -0.56}, "mean_basin_volumes_Å3": {"Ca": 13.8, "Pd": 22.9, "Ga": 17.1, "Si": 21.4}}, "ground_state": {"method": "r²SCAN", "program": "our DFT code", "energy_above_hull_meV_per_atom": 0, "magnetic_order": "none"}, "run_times": {"this_property": ["Our DFT code, r²SCAN single point with Bader charges (10 atoms, 504 k-points): 38 s on 4 vCPUs (AMD EPYC)."]}}